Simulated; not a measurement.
{"property": "capture of carriers at a defect's level", "host": "4H-SiC", "formula": "SiC", "space_group": "P6_3mc", "defect": "Ge on a site of Si next to a vacancy of C", "symbol": "Ge_Si–v_C", "level": "(0/-1)", "lies_on": "the hexagonal site of Si and the quasi-cubic site of C", "series": ["Capture at the levels of Ge_Si–v_C in 4H-SiC", "Capture at the (0/-1) level of Ge_Si in 4H-SiC, alone and with a neighbouring defect", "Capture at the (0/-1) level of v_C in 4H-SiC, alone and with a neighbouring defect"], "method": "Every value is calculated by DFT, and not measured, in our plane-wave PAW DFT code. Each is under its method's name: the screened hybrid HSE06; DD-r²SCAN, which is r²SCAN with a share of 1/ε∞ = 0.151 of unscreened exact exchange; the middle-range hybrid HISS; or plain r²SCAN, whose gap is too narrow. The cell has 160 sites, on r²SCAN's lattice, with a shifted 2×2×2 k-mesh and smooth cutoffs centred on 390 eV (HSE06, DD-r²SCAN, HISS and r²SCAN). Each charge's start came from a search of many sites, shapes and spins in r²SCAN and HSE06, on an earlier build. HSE06 relaxed those starts. To find two states that a downhill path joins, one charge's structure is then given the other charge and relaxed. Each method relaxed both states at those spins, and followed each along the line through the minima, with closed shells kept unpolarised. Lower electronic states were searched for at both minima's structures, and not at the other points. The points take a looser SCF tolerance than the default, which moved a test's energy by under 0.2 meV. Where the carrier leaves its orbital on the defect, the difference of the two curves is extended as a straight line. Levels have Kumagai and Oba's correction (Phys. Rev. B 89, 195205), and count from that method's own band edges. The ions beyond the cell are added, as a second vibration that a point charge displaces, to the relaxation energies, Huang–Rhys factors, light, barriers and cross-sections. Cross-sections follow Alkauskas, Yan and Van de Walle (Phys. Rev. B 90, 075202), on each method's anharmonic curves. All take HSE06's electron–phonon coupling with the bands within 26 meV of the edge, uncorrected for the cell's charge, and a point charge's Sommerfeld factor at HSE06's harmonic mean mass. That analysis is by our own code. There is no spin–orbit coupling, dispersion term, vibrational entropy or narrowing of the gap by vibrations.", "lab_check": {"result": "This kind missed most of the marks that were set before it was compared with measurements. Only its levels passed. The figures are HSE06's, mostly for Si, Ge and GaN, and no gate oxide or silicon nitride was checked.", "levels": "Passed in HSE06 and DD-r²SCAN, and missed in the other two. 55 of 57 were found, and missed by 0.13 eV on average (10% of the gap), and by up to 0.67. DD-r²SCAN's missed by 0.13, HISS's by 0.18 and r²SCAN's by 0.28. Differences within a host missed by 0.14 eV, which is 90% of their mean size, though those over 0.2 eV had the right sign in 93% of pairs. The only three in oxides (Ga₂O₃ and ZnO) were all about 0.4 eV too shallow (34 to 71% of their depth). HSE06's gaps of GaN and AlN are 8% too narrow, and the other hybrids' 5 to 16% too wide. Oxides' gaps may be further off.", "relaxation_energies": "Missed. 20 were too large by 0.17 eV on average (53% of the measured mean), as an offset and not a factor, and the other hybrids' were larger still. In GaN about 0.07 eV of that comes from how the measured ones are defined. Changes within a host were good to 28%, and those over 0.1 eV had the right sign in 96% of pairs. Ten phonon energies were 37% too low, largely as they leave out the ions beyond the cell.", "light": "Missed. All 16 energies were too low, by 0.45 eV on average (17%; DD-r²SCAN's missed by 12% and HISS's by 11%) and by up to 1.3 in ZnO, though changes over 0.2 eV within a host all had the right sign. Ten widths in GaN were within 11% on average, but their order was unreliable.", "cross_sections": "Missed badly. 30 of 44 got a value. The 16 that release under three times their relaxation energy were off by a median factor of 10, and by up to 10⁵. The other 14 were off by a median factor of about 6,000, and by up to 10¹⁰ or more, nearly all too low, as were all 7 at attractive centres.", "barriers": "Missed. The cross-sections' own had a value for only 11, which missed by 0.02 eV on average, or as much as their size. Of the 16 classical barriers on the curves, 8 were under 0.1 eV, and the rest were 0.12 to 2.3 eV. So a high barrier or a small cross-section here doesn't show that the real capture is slow."}, "known_error": "A random sample, of 69 levels of 25 defects, was repeated in HSE06 in a cell about twice as large, at one k-point. In gaps over 2 eV the levels moved by 0.3% of the gap on average, the relaxation energies by 1.5% of their mean and the barriers by 5% of theirs. In narrower gaps those were 1.3%, 7% and 27%, the last mostly in a few cases. Cross-sections typically moved under twofold, but at worst by over 10⁵ (in Ge). By the later, fuller set of those repeats, about one in nine distances between the minima, and one in seven Huang–Rhys factors, moved by 10% or more. Searching 26 crossings in all coordinates changed their barriers by about 20% of their mean, and lowered 5 by over 0.1 eV. In a small cell, VASP's HSE06 repeated 172 sums of the two relaxation energies to 0.3% of their mean in the wider gaps, and to 0.5% in the narrower. In one more it ended in another electronic state, and was 55% higher. A barrier that rests on an extended curve is rough. Searching 61 defects again, with three times the random moves, found a lower state at 7 of their 183 stable charges (4%).", "definitions": "Q is the mass-weighted distance along the straight line from the higher charge's minimum (x = 0) to the lower's (x = 1). A charge's relaxation energy is its energy at the other's structure above its own minimum. Its phonon energy is from the cell's curvature along Q about that minimum, and its Huang–Rhys factor counts the phonons in its relaxation. A barrier on the curves is the least classical energy at which the two states meet, with the carrier at its band's edge. Tunnelling or a crossing off the line can make a real activation energy far lower, and a repulsive centre's field adds to it. Marcus's is (released − λ)²/4λ, for the mean relaxation energy λ, where the two are within twofold. A capture is inverted if it releases more than the final charge's relaxation energy. Light's energies are vertical ones, between the level and that band's edge. They're given where they lie in the gap and both charges keep the carrier on the defect, and don't show that it glows. A width is at half height, for a Gaussian. It takes one vibration along the line for all those in the cell, and so is narrower than they would give wherever soft and stiff ones both take part. A cross-section is for direct capture by many phonons alone, into one final structure, and is the coefficient over √(3kT/m), with the density-of-states mass. It leaves out capture through excited or hydrogen-like states, other vibrations, Auger capture and light, so a real one can be far larger. The carrier is taken to be in its band, though many oxides trap holes by themselves. A host's atom between the sites, with an empty site beside it, has sometimes just swung aside by about 1 Å, with its bonds whole. A small v is a vacancy.", "notes_with_values_in_HSE06_unless_they_name_another_method": ["Some of these results are doubtful; see the notes after them."], "band_gap_eV": {"HSE06": 3.14, "DD-r²SCAN": 3.5, "HISS": 3.68, "r²SCAN": 2.61}, "level_above_valence_band_eV": {"HSE06": 2.68, "DD-r²SCAN": 2.76, "HISS": 3.05, "r²SCAN": 2.2}, "distance_between_the_minima_u½Å": {"HSE06": 1.87, "DD-r²SCAN": 1.93, "HISS": 1.99, "r²SCAN": 1.86}, "longest_move_of_an_atom_Å": {"HSE06": 0.13, "DD-r²SCAN": 0.14, "HISS": 0.14, "r²SCAN": 0.13}, "part_of_each_relaxation_energy_from_ions_beyond_the_cell_eV": 0.09, "states": [{"charge": 0, "net_spin_μB": 0, "structure_in_HSE06": "One Ge lies on a 4-fold site of Si, with 3 C at 1.96 to 2.09 Å. A 4-fold site of C is empty, 1.76 Å from the Ge.", "relaxation_energy_eV": {"HSE06": 0.55, "DD-r²SCAN": 0.58, "HISS": 0.62, "r²SCAN": 0.53}, "phonon_energy_meV": {"HSE06": 34, "DD-r²SCAN": 34, "HISS": 34, "r²SCAN": 33}, "Huang_Rhys_factor": {"HSE06": 15.0, "DD-r²SCAN": 15.0, "HISS": 16.0, "r²SCAN": 14.0}}, {"charge": -1, "net_spin_μB": 1, "structure_in_HSE06": "One Ge lies on a 4-fold site of Si, with 3 C at 1.99 to 2.07 Å. A 4-fold site of C is empty, 1.76 Å from the Ge. Of the host's other atoms, these have drawn together: Si–Si from 3.08 to 2.57 Å.", "relaxation_energy_eV": {"HSE06": 0.51, "DD-r²SCAN": 0.55, "HISS": 0.57, "r²SCAN": 0.49}, "phonon_energy_meV": {"HSE06": 33, "DD-r²SCAN": 33, "HISS": 33, "r²SCAN": 32}, "Huang_Rhys_factor": {"HSE06": 14.0, "DD-r²SCAN": 15.0, "HISS": 16.0, "r²SCAN": 13.0}}], "electron_capture": {"reaction": "Ge_Si–v_C(0) + e⁻ → Ge_Si–v_C(-1)", "centre": "neutral", "energy_released_eV": {"HSE06": 0.46, "DD-r²SCAN": 0.75, "HISS": 0.63, "r²SCAN": 0.41}, "barrier_rests_on_an_extended_curve_in": "DD-r²SCAN and HISS", "barrier_on_the_curves_eV": {"HSE06": 0.0, "DD-r²SCAN": 0.02, "HISS": 0.0, "r²SCAN": 0.0}, "Marcus's_barrier_eV": {"HSE06": 0.0, "DD-r²SCAN": 0.01, "HISS": 0.0, "r²SCAN": 0.01}, "emitted_light_eV": {"DD-r²SCAN": 0.2, "HISS": 0.05}, "absorbed_light_that_frees_the_carrier_eV": {"HSE06": 1.01, "DD-r²SCAN": 1.33, "HISS": 1.24, "r²SCAN": 0.94}, "direct_multiphonon_cross_section_at_300_K_cm²": {"HSE06": 3.1e-16, "DD-r²SCAN": 2.2e-16, "HISS": 3.5e-16, "r²SCAN": 2.9e-16}, "its_range_among_the_hybrids_in_decades": 0.2, "in_HSE06": {"coupling_eV_per_u½Å": 0.0071, "coupling_taken_at": "Ge_Si–v_C(-1)", "Sommerfeld_factor_at_300_K": 1.0, "coefficient_at_300_K_cm³_per_s": 6e-09, "cross_section_cm²": {"150 K": 5e-16, "450 K": 2.2e-16}, "its_activation_energy_near_300_K_eV": -0.02}}, "hole_capture": {"reaction": "Ge_Si–v_C(-1) + h⁺ → Ge_Si–v_C(0)", "centre": "attractive", "energy_released_eV": {"HSE06": 2.68, "DD-r²SCAN": 2.76, "HISS": 3.05, "r²SCAN": 2.2}, "barrier_rests_on_an_extended_curve_in": "HSE06, DD-r²SCAN, HISS and r²SCAN", "barrier_on_the_curves_eV": {"HISS": "over 2.5", "r²SCAN": "1.3 to 2.0, by where the extension begins"}, "Marcus's_barrier_eV": {"HSE06": 2.17, "DD-r²SCAN": 2.13, "HISS": "over 2.5", "r²SCAN": 1.4}, "emitted_light_eV": {"HSE06": 2.13, "DD-r²SCAN": 2.18, "HISS": 2.44, "r²SCAN": 1.67}, "its_width_at_0_K_eV": {"HSE06": 0.38, "DD-r²SCAN": 0.39, "HISS": 0.4, "r²SCAN": 0.37}, "absorbed_light_that_frees_the_carrier_eV": {"DD-r²SCAN": 3.3, "HISS": 3.63}, "doubts_on_the_cross_section": "In HSE06 the capture releases over three times its relaxation energy, where one vibration gives far too little, and other routes usually take over. An attractive centre often captures much faster through its hydrogen-like states.", "direct_multiphonon_cross_section_at_300_K_cm²": {"HSE06": "under 1e-24", "DD-r²SCAN": "under 1e-24", "HISS": "under 1e-24"}, "in_HSE06": {"coupling_eV_per_u½Å": 0.011, "coupling_taken_at": "Ge_Si–v_C(0)", "Sommerfeld_factor_at_300_K": 13.0}}, "agreement_between_methods": {"the_level_lies": {"in the gap's upper half": "HSE06, DD-r²SCAN, HISS and r²SCAN"}, "the_lower_barrier_on_the_curves_is": {"the electron's": "HSE06, DD-r²SCAN and HISS"}, "the_electron's_capture_is": {"not inverted": "HSE06 and r²SCAN", "inverted": "DD-r²SCAN and HISS"}, "the_hole's_capture_is": {"inverted": "HSE06, DD-r²SCAN, HISS and r²SCAN"}, "range_of_λ_among_the_hybrids_as_percent_of_its_mean": 11}, "atoms_in_HSE06": {"orbital_that_takes_the_carrier": "By Löwdin's projections at x = 0.5 and one k-point, which can make like atoms differ, it has 29% on Si3 (mostly p), 21% on Ge1 (mostly p), 7% on C3 (mostly p) and 5% on C4 (mostly p), and 7% on the half of the atoms that is furthest from the defect.", "bonds_and_near_distances_that_change_most_Å_from_0_to_-1": ["Si1–Si2 2.768 → 2.575", "Si3–Ge1 2.718 → 2.875", "Si1–Si3 3.179 → 3.027", "Si3–Si2 3.180 → 3.034", "Si6–C4 1.951 → 1.891", "C3–Si5 1.903 → 1.861", "C3–Si4 1.901 → 1.860", "Si1–C6 1.987 → 2.023", "C5–Si2 1.987 → 2.022"], "shortest_distances_between_a_vacancy's_neighbours_Å": ["Si–Si 2.77 → 2.57 (3.08 in the perfect crystal)", "Si–Ge 2.72 → 2.87 (3.08 in the perfect crystal)", "Si–Ge 3.07 → 2.95 (3.08 in the perfect crystal)", "Si–Ge 3.07 → 2.96 (3.08 in the perfect crystal)", "Si–Si 3.18 → 3.03 (3.08 in the perfect crystal)", "Si–Si 3.18 → 3.03 (3.08 in the perfect crystal)"], "columns": "atom | place at x = 0, in Å from the defect's middle | move to x = 1, in Å | moments at x = 0 and 1, in μB | Bader charges likewise", "nearest_atoms": ["Ge1 | 0.74 0.43 0.19 | -0.02 -0.01 0.13 | 0.00 0.15 | 1.03 0.90", "Si1 | -2.31 0.27 0.53 | 0.09 -0.06 -0.05 | 0.00 0.07 | 2.07 1.99", "Si2 | -0.92 -2.13 0.53 | -0.01 0.10 -0.04 | 0.00 0.07 | 2.06 1.99", "Si3 | -0.57 -0.33 -2.07 | -0.12 -0.07 0.01 | 0.00 0.24 | 2.20 1.98", "C1 | 2.43 -0.46 -0.24 | 0.00 0.01 0.02 | 0.00 0.01 | -2.56 -2.59", "C2 | 0.81 2.34 -0.24 | 0.01 -0.01 0.02 | 0.00 0.01 | -2.56 -2.59", "C3 | 0.74 0.43 2.28 | 0.05 0.03 0.10 | 0.00 0.07 | -2.49 -2.56", "C4 | -2.20 -1.27 -2.61 | -0.07 -0.04 -0.10 | 0.00 0.06 | -2.77 -2.83", "C5 | 0.72 -3.00 -0.18 | 0.00 0.02 -0.01 | 0.00 0.00 | -2.76 -2.75", "C6 | -2.24 2.12 -0.18 | 0.01 -0.01 -0.01 | 0.00 0.00 | -2.76 -2.75", "Si4 | 2.31 -0.43 2.92 | 0.02 0.01 0.03 | 0.00 0.01 | 2.85 2.86", "Si6 | -2.25 -1.30 -4.56 | -0.03 -0.01 -0.04 | 0.00 0.02 | 2.82 2.84"]}, "curves_in_HSE06": {"columns": "x | Q in u½Å | the cell's energy in eV above its own minimum, of Ge_Si–v_C(0) | of Ge_Si–v_C(-1). Brackets mark a point that the curve leaves out, as one charge's electrons are changing their state there or before it, and a dash one that wasn't obtained.", "points": ["-2.31 | -4.34 | 2.600 | –", "-1.70 | -3.19 | 1.401 | –", "-1.12 | -2.10 | 0.602 | –", "-0.55 | -1.02 | 0.142 | (0.775)", "0.00 | 0.00 | 0.000 | 0.423", "0.25 | 0.47 | 0.029 | 0.242", "0.50 | 0.94 | 0.117 | 0.109", "0.75 | 1.41 | 0.262 | 0.028", "1.00 | 1.87 | 0.463 | 0.000", "1.56 | 2.93 | 1.117 | 0.144", "2.15 | 4.03 | 2.063 | 0.588", "2.81 | 5.26 | (3.066) | 1.384", "3.47 | 6.51 | – | 2.748"]}, "host_crystal": {"primitive_cell_Å": ["3.0779 0.0000 0.0000", "-1.5390 2.6655 0.0000", "0.0000 0.0000 10.0772"], "supercell_matrix": [[0, 4, 0], [2, -1, -1], [-5, -2, 0]], "nearest_image_Å": 12.3, "means_over_directions_in_r²SCAN": {"optical_permittivity": 6.64, "static_permittivity": 10.0, "mean_longitudinal_optical_phonon_meV": 121}, "masses_of_one_band_and_valley_in_HSE06": {"electron": {"density_of_states": 0.35, "harmonic_mean": 0.34}, "hole": {"density_of_states": 1.6, "harmonic_mean": 0.68}}}, "notes_on_the_results": {"notes_with_values_in_HSE06_unless_they_name_another_method": ["This Ge_Si–v_C(-1) lies 0.05 eV above the lowest that was found at that charge. The level between the two charges' lowest states is at 2.63 eV from the valence band's edge.", "When the lowest Ge_Si–v_C(-1) was given a hole, it relaxed to a state 0.10 eV above the lowest Ge_Si–v_C(0), which lies on the hexagonal site of Si and the quasi-cubic site of C.", "In r²SCAN the range of the hole's barrier includes an extension from a point at which two orbitals seem to mix, which tends to be too high."]}, "run_times": ["HSE06 relaxation and search for lower electronic states in our DFT code, 4 runs (159 atoms): 20 to 30 s each on one H100.", "HSE06 in our DFT code: both charges' relaxations, the points of both curves, and the searches for lower electronic states (159 atoms): 167 s on one H100.", "HSE06 relaxation of the perfect supercell, and band edges in the primitive cell, in our DFT code (160 atoms): 12 s on one H200.", "HSE06 electron–phonon couplings with the band edges in our DFT code (159 atoms): 106 s on one H100.", "DD-r²SCAN in our DFT code: both charges' relaxations, the points of both curves, and the searches for lower electronic states (159 atoms): 249 s on one H100.", "DD-r²SCAN relaxation of the perfect supercell, and band edges in the primitive cell, in our DFT code (160 atoms): 15 s on one H100.", "HISS in our DFT code: both charges' relaxations, the points of both curves, and the searches for lower electronic states (159 atoms): 236 s on one H100.", "HISS relaxation of the perfect supercell, and band edges in the primitive cell, in our DFT code (160 atoms): 33 s on one H200.", "r²SCAN in our DFT code: both charges' relaxations, the points of both curves, and the searches for lower electronic states (159 atoms): 957 s on 32 vCPUs (AMD EPYC 9755).", "r²SCAN relaxation of the perfect supercell, and band edges in the primitive cell, in our DFT code (160 atoms): 17 s on 32 vCPUs (AMD EPYC)."]}